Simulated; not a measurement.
{"formula": "Sr5Fe4WO15", "space_group": "C2/m", "property": "magnetic ordering temperature, exchange couplings and magnons", "method": {"name": "r²SCAN+U (U = 2.5 eV on Fe and 3 eV on W) fit to collinear orders' energies, with a classical Monte Carlo", "program": "The DFT code and UppASD 6.0.2", "known_error": "On oxides and fluorides with a U it was mostly too low, and came within a quarter of the measured ordering temperature for 7 of 9 in our first test but only 1 of 11 in a second, where it gave 0.1 to 2 times the measured one, and it was far too high for a ferromagnetic iodide."}, "notes": ["These values belong to the calculated collinear order, which may well not be the real one, and another order would have others.", "The couplings are from the energies of collinear orders, with the relaxed crystal held. 35 runs were made, in cells of up to 50 atoms. The k-meshes have 36 to 72 points. The order's distortion, which is averaged out of the structure, is left out of these runs too. It lowers the calculated order, so the model can understate that order's stability and its ordering temperature.", "The Curie–Weiss temperature is much rougher than an ordering temperature, and can have the wrong sign where couplings compete.", "With the same couplings, quantum spins S would have mean-field and Curie–Weiss temperatures (S + 1)/S times as large as these classical ones.", "With a U the couplings and magnons may still be too strong. Classical spins order too low, which can hide that in the temperature.", "An element's sites are numbered as they come in the structure.", "The values leave out spin–orbit coupling.", "The remaining notes are on the crystal's structure and ground state.", "In our tests on oxides, the gap in r²SCAN with a U missed measured ones by 0.5 eV on average, and was about as often too wide as too narrow.", "r²SCAN+U can choose the wrong magnetic order, or give one to a crystal that really has none."], "caution": "Some of these results are doubtful; see the notes after them.", "values": {"curie_temperature_K": null}, "structure": {"cell": {"a": 16.584, "b": 5.522, "c": 6.779, "beta": 105.76}, "sites": [["Sr", "2a", 0, 0, 0], ["Sr", "4i", 0.2043, 0, 0.8066], ["Sr", "4i", 0.394, 0, 0.6033], ["Fe", "4i", 0.2032, 0, 0.2979], ["Fe", "4i", 0.3985, 0, 0.0904], ["W", "2c", 0, 0, 0.5], ["O", "2b", 0, 0.5, 0], ["O", "4f", 0.25, 0.25, 0.5], ["O", "4i", 0.0987, 0, 0.4082], ["O", "4i", 0.3039, 0, 0.1987], ["O", "8j", 0.0469, 0.2447, 0.6962], ["O", "8j", 0.1496, 0.2463, 0.1025]], "relaxed_in": "r²SCAN+U (U = 2.5 eV on Fe and 3 eV on W)", "starting_structure": "a guess, made by putting other elements into another crystal's structure, and relaxing or resizing it with learned potentials"}, "ground_state": {"method": "r²SCAN+U", "program": "dft", "energy_above_hull_meV_per_atom": 5, "magnetic_order": "ferrimagnetic", "kind_of_order_is_decided_in_this_method": false}, "notes_on_the_results": {"notes": ["The fit is too poor for any of the figures below to be given as a value. Such a misfit comes from couplings of more than two spins, from orbitals that are filled differently in different orders, or from longer couplings than could be fitted.", "They are fitted to E = −Σ J e·e over pairs of unit vectors, so a positive J favours parallel spins. There are 7 couplings, out to 5.5 Å, which take in those of longer bonds. Of the couplings, 1 is too small to tell from none, and taken as none. The fit misses the energies by 16 meV per spin, where those energies span 180 meV per spin. The spins are Fe1 4.5 and Fe2 4.5 μB, by the orders' net moments.", "The chief couplings in meV, each with the first atom's number of such neighbours and how their spins lie: Fe1–Fe2 +25.2 (2 at 3.87 Å, half opposed), +21.6 (1 at 3.87 Å, half opposed), −21.3 (1 at 5.47 Å, half opposed); Fe2–Fe2 +48.8 (1 at 3.88 Å, parallel); Fe1–Fe1 +44.1 (2 at 3.90 Å, opposed), −27.1 (2 at 5.45 Å, opposed).", "All of one atom's couplings add up to: Fe1 −34.0, Fe2 +48.8 meV. In such a sum each counts as positive where it favours this order. In the model, parallel spins lie 42 meV per spin below this order, with the structure held.", "Cooled in UppASD, the model ends in a spiral or canted state, 52 meV per spin below this order. That gain is 93.4% of the cooled state's energy. In that state the Fe1–Fe2 pairs at 3.87 Å that are opposed in this order have a mean cosine of +0.47, and the Fe1–Fe1 pairs at 3.90 Å that are opposed in this order have a mean cosine of +0.89.", "In a classical Monte Carlo (UppASD) the cooled state orders at 173 K, against 554 K in mean field. That state isn't the collinear order that was calculated. The Curie–Weiss temperature is +355 K for these classical spins. In a ferrimagnet the Curie–Weiss temperature describes only the susceptibility far above the transition, and says little about the transition itself.", "The remaining notes are on the crystal's structure and ground state.", "The magnetic order is undecided, since the lowest states are too close to rank with confidence.", "In its magnetic order, a distortion shifts atoms by up to 0.08 Å, which is averaged out in the structure that is given."]}, "run_times": {"this_property": ["r²SCAN+U single point, 35 runs (spin-polarised): from 18 s (25 atoms, 72 k-points) to 1.7 min (50 atoms, 36 k-points) on 16 vCPUs, summing to 40 min.", "UppASD, classical Heisenberg Monte Carlo temperature scan with the model's ground state (4 spins and 13 couplings per cell, supercells of some thousands of spins): 15 s on 16 vCPUs (Intel Xeon).", "Together these used 11 vCPU-hours."]}}